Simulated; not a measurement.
{"formula": "BaSiO3", "space_group": "R-3m", "property": "relaxed structure and formation energy", "method": {"name": "r²SCAN", "program": "dft", "known_error": "On oxides and halides in our tests, it missed measured formation enthalpies by 0.07 eV per atom and volumes by 1% on average. Its competing phases and elements may have used one too. Put on one zero, their energies agreed within 0.13 meV per atom in nine of ten, but about one magnetic run in fifty ended in another state."}, "notes": ["A learned potential took the relaxation's first steps, and DFT finished it. No distortion of lower symmetry was looked for, except any that an order of spins or orbitals brings, so the crystal may be unstable against one.", "The hull is built from a list of measured and predicted phases of these elements, in the same method. Most of those were relaxed by a learned potential and then loosely by DFT, which in a few left the potential's cell as it was.", "A label such as Ba1 counts that element's sites, in the structure's order.", "The formation energy is relative to bcc Ba, diamond Si and O₂ molecules.", "A real form can lie above another if it is made at high pressure or temperature. DFT can also misrank two forms, as r²SCAN puts rutile above anatase, and hcp Co above bcc.", "The gap in r²SCAN is typically 20 to 30% too narrow, by our tests."], "structure": {"cell": {"a": 5.552, "c": 19.967}, "sites": [["Ba", "3a", 0, 0, 0], ["Ba", "6c", 0, 0, 0.2135], ["Si", "3b", 0, 0, 0.5], ["Si", "6c", 0, 0, 0.3806], ["O", "9e", 0.5, 0, 0], ["O", "18h", 0.1413, 0.8587, 0.5583]], "relaxed_in": "r²SCAN", "before_relaxation": {"source": "a calculated one from the Materials Project", "space_group": "R-3m", "cell": {"a": 5.621, "c": 20.215}, "sites": [["Ba", "3a", 0, 0, 0], ["Ba", "6c", 0, 0, 0.214], ["Si", "3b", 0, 0, 0.5], ["Si", "6c", 0, 0, 0.3808], ["O", "9e", 0.5, 0, 0], ["O", "18h", 0.1412, 0.8588, 0.5583]]}}, "values": {"formation_energy_eV_per_atom": -2.987, "energy_above_hull_meV_per_atom": 256, "cohesive_energy_eV_per_atom": 6.03, "band_gap_eV": 4.32, "gap_is_direct": false, "least_direct_gap_eV": 4.57, "density_g_per_cm3": 5.98, "volume_Å3_per_atom": 11.84, "magnetic_order": "none", "dimensions_of_bonding": 3, "is_polar": false, "nearest_neighbours_Å": {"Si–O": 1.79, "Ba–O": 2.78}, "neighbours": {"Ba1": "12 O (6 at 2.78 and 6 at 2.84 Å) [BaO₁₂ cuboctahedron]", "Ba2": "12 O (9 at 2.80 and 3 at 2.88 Å) [BaO₁₂ anticuboctahedron]", "Si1": "6 O at 1.79 Å [SiO₆ octahedron, angles 82 to 98°]", "Si2": "6 O (3 at 1.83 and 3 at 1.86 Å) [SiO₆ octahedron, angles 80 to 97°]", "O1": "2 Si at 1.86 Å (180° apart) and 4 Ba (2 at 2.78 and 2 at 2.88 Å)", "O2": "2 Si at 1.79 and 1.83 Å (83° apart) and 4 Ba (3 at 2.80 and 1 at 2.84 Å)"}, "shortest_distances_of_other_pairs_Å": {"Si–Si": 2.38, "Ba–Si": 3.33, "Ba–Ba": 3.71}, "lowest_mixture_of_other_formulas": [{"formula": "Ba2Si3O8", "space_group": "P2_1/c", "share_of_atoms": 0.65, "formation_energy_eV_per_atom": -3.201, "structure_is_from": "the Materials Project"}, {"formula": "Ba2SiO4", "space_group": "Pnma", "share_of_atoms": 0.35, "formation_energy_eV_per_atom": -3.263, "structure_is_from": "the Materials Project"}], "energy_above_that_mixture_meV_per_atom": 236}, "measured": ["Measured on BaSiO3 (P212121): density 4.4 g/cm³ (given as specific gravity).", "Measured on BaSiO3 (orthorhombic, P212121): density 4.399 g/cm³ (298 K).", "Measured on BaSiO3 (P212121): density 4.4 g/cm³.", "Measured on BaSiO3 (P212121): formation enthalpy -1623.6 kJ/mol (298 K).", "Measured on BaSiO3 (P212121): formation enthalpy -1610 kJ/mol.", "Measured on BaSiO3 (P212121): formation enthalpy -1623 kJ/mol (tabulated standard value)."], "notes_on_the_results": {"notes": ["Through its 12 O, Ba1 shares faces with 8 Ba and 6 Si, and corners with 6 Ba and 6 Si. Through its 12 O, Ba2 shares faces with 7 Ba and 7 Si, and corners with 9 Ba and 3 Si. Through its 6 O, Si1 shares faces with 6 Ba and 2 Si, and corners with 6 Ba. Through its 6 O, Si2 shares faces with 7 Ba and 1 Si, and corners with 3 Ba and 3 Si (Si–O–Si 180°).", "The crystal lies 256 meV per atom above another structure of this formula, one from the Materials Project in space group C2/c. That structure has a formation energy of −3.243 eV per atom and 17.1 Å³ per atom, and is listed with 30 atoms in its primitive cell. On its own mesh of k-points, that structure's gap is 5.2 eV in r²SCAN.", "The relaxed crystal is itself among the listed phases, one from the Materials Project, and the Materials Project or the COD lists a sample in its space group.", "No moments survive from a start with parallel spins.", "The band gap is indirect, from the zone-boundary point k = (0, 0, 1.5) to Γ. The least direct gap lies at Γ. Here k is in the reciprocal axes of the conventional cell."]}, "run_times": {"relaxation_and_ground_state": ["r²SCAN single point, 2 runs (15 atoms): 7 s (245 k-points) and 9 s (4×4×4 k-mesh, spin-polarised) on 4 vCPUs (AMD EPYC).", "r²SCAN relaxation (15 atoms, 4×4×4 k-mesh, 5 steps): 6 s on 4 vCPUs (AMD EPYC).", "r²SCAN single point with band energies, 3 runs (15 atoms, 4×4×4 k-mesh): from 7 s (bands at 7 k-points) to 12 s (bands at 50 k-points) on 4 vCPUs (AMD EPYC), summing to 28 s.", "Together these used 3.3 vCPU-minutes."]}}